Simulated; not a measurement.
{"material": "amorphous Sn₄₆Ga₂₉Zn₁₆Hf₉ oxide", "family": "amorphous oxide semiconductors", "design": {"base": "Sn", "second": "Zn", "second_percent": 16, "third": "Hf", "third_percent": 9, "fourth": "Ga", "fourth_percent": 29}, "nominal_atomic_percent": {"Ga": 10.76, "Hf": 3.34, "O": 62.89, "Sn": 17.07, "Zn": 5.94}, "method": "One cell of this glass, which learned potentials quenched from the melt and DFT then relaxed. One cell's values scatter about the glass's. Springs kept the hot anions from pairing. So fast a quench leaves more disorder than a real glass has, and the composition may really crystallise or unmix. VASP then calculated the cells in r²SCAN+rVV10 at one k-point, without spin. A cell counts as relaxed if no force is over 0.15 eV/Å. A learned potential proposes how the ions follow a strain or a field, and directions in which it slides are pinned. That can leave one cell's modulus a fifth too high. The moduli are Voigt's averages, an upper bound. Neighbours are counted within 1.32 times the cation's usual distance to its three nearest anions, and their means are over the cations. The mean bond length averages each kind of bond's median. The formation energy is from the elements' crystals and molecules, whose runs had their own cutoff and k-meshes, with no correction. The electrons' responses are plain r²SCAN's. ε∞ is from our DFT code, by perturbation theory on a 3×3×3 mesh, with the cells as VASP had relaxed them. The ions' part of κ is VASP's, with Born charges from a finite field at one k-point. The spectrum is VASP's, of independent electrons on a 3×3×3 mesh, with the empty bands raised by HSE06's shift. Tauc's line is fitted where α is 30,000 to 200,000 per cm, and no gap is given where it ends well below the cells' lowest transitions. The index is at 633 nm, from our DFT code's ε∞, with that spectrum's dispersion.", "check_against_measurements": {"summary": "Against measurements on dense films and bulk glasses of oxides and oxynitrides, this method's mean error, and its root-mean-square error in a change, were: density 1% low and 5% (45 cases); Young's modulus 18% low and 21% (29 cases); index 1% high and 3% (34 cases); dielectric constant κ 3% low and 37% (76 cases); Tauc gap 13% low and 23% (31 cases, and 1 with no value). Over amorphous materials of all sorts, they were 1% high and 2% for 50 bond lengths, and 1% high and 13% for 53 coordination numbers. No formation energy or thermal conductivity was compared. Those cases had ε∞ from VASP's finite field at one k-point, so the index and κ with our DFT code's ε∞ haven't been compared with measurements.", "properties": {"density": {"bar": "met", "least_change_taken_as_resolved": "12%"}, "Young's modulus": {"bar": "missed, with an error in a change of 21% (23% among films), against a bar of 11% and 64% for predicting no change", "least_change_taken_as_resolved": "26%"}, "refractive index": {"bar": "missed, with an error in a change of 4.1% among films, against a bar of 3.5% and 19% for predicting no change", "least_change_taken_as_resolved": "7%"}, "dielectric constant κ": {"bar": "missed, with an error in a change of 37% (45% among films), against a bar of 15% and 90% for predicting no change", "least_change_taken_as_resolved": "57%"}, "mean bond length": {"bar": "missed, with an error in a change of 2.7% among films, against a bar of 2% and 22% for predicting no change", "least_change_taken_as_resolved": "4%"}, "mean coordination number": {"bar": "missed, with an error in a change of 13% (15% among films), against a bar of 10% and 69% for predicting no change", "least_change_taken_as_resolved": "17%"}}}, "atoms_in_the_cell": {"Ga": 12, "Hf": 3, "O": 64, "Sn": 17, "Zn": 6}, "density_g_per_cm3": 6.268, "youngs_modulus_gpa": 114.821, "mean_coordination": 5.237, "mean_bond_length_angstrom": 2.024, "formation_energy_ev_per_atom": -1.955, "static_dielectric_constant": 13.672, "refractive_index": 2.047, "bulk_modulus_gpa": 109.693, "shear_modulus_gpa": 43.311, "electronic_dielectric_constant": 4.027, "hse06_gap_between_levels_at_gamma_ev": 2.77, "failures": [], "structure_from_the_learned_potential": {"cubic_cell_side_angstrom": 10.844, "positions_angstrom": {"Ga": [[0.001, 1.655, 3.075], [1.048, 6.962, 0.831], [3.964, 3.206, 4.404], [2.233, 0.565, 5.13], [2.927, 7.427, 8.778], [4.794, 10.83, 3.404], [2.085, 4.254, 1.73], [7.459, 9.962, 7.054], [3.373, 0.317, 8.597], [9.471, 4.12, 4.075], [7.361, 8.851, 4.067], [10.134, 7.252, 3.401]], "Hf": [[0.042, 0.038, 7.723], [7.3, 1.534, 4.591], [6.113, 7.066, 6.806]], "O": [[9.168, 8.812, 3.856], [6.304, 7.806, 2.994], [2.325, 7.804, 10.562], [7.347, 8.506, 5.841], [1.957, 3.366, 8.304], [8.615, 5.55, 8.535], [10.275, 9.198, 9.599], [1.66, 10.484, 8.807], [2.1, 1.584, 10.54], [3.394, 7.519, 2.381], [10.19, 1.161, 1.251], [8.895, 6.491, 2.129], [10.676, 4.678, 7.233], [4.694, 7.305, 8.529], [0.739, 7.914, 4.703], [5.507, 9.351, 7.23], [1.334, 0.378, 3.412], [4.504, 10.598, 1.63], [7.707, 5.533, 0.073], [4.055, 9.754, 9.77], [3.412, 4.557, 2.964], [4.665, 7.434, 5.302], [4.973, 4.801, 4.845], [4.399, 1.76, 8.829], [7.304, 7.794, 8.339], [2.083, 10.021, 1.204], [10.2, 7.358, 7.187], [5.542, 2.415, 5.319], [7.164, 10.341, 8.97], [3.368, 0.1, 6.704], [7.374, 3.18, 7.805], [9.325, 9.794, 7.18], [7.344, 5.866, 5.781], [5.19, 4.321, 10.207], [10.597, 6.366, 10.333], [9.172, 3.653, 2.274], [2.246, 4.591, 10.694], [5.871, 5.471, 2.045], [7.377, 2.967, 0.121], [8.98, 1.242, 3.505], [2.571, 2.388, 5.437], [9.632, 0.941, 9.317], [6.435, 10.524, 4.072], [4.02, 2.69, 0.948], [0.622, 5.421, 1.799], [3.855, 1.575, 3.378], [1.425, 2.603, 2.114], [10.699, 1.947, 7.155], [2.401, 8.176, 7.079], [8.204, 8.245, 10.766], [1.966, 5.104, 5.571], [5.546, 8.007, 0.289], [9.938, 5.796, 4.614], [3.389, 9.901, 4.304], [0.783, 10.522, 5.907], [6.589, 2.362, 2.64], [7.618, 0.022, 1.004], [0.362, 8.108, 2.048], [1.717, 6.183, 8.313], [10.272, 3.702, 10.322], [8.087, 3.387, 5.072], [7.711, 0.82, 6.377], [5.749, 5.168, 7.673], [0.031, 2.995, 4.473]], "Sn": [[9.221, 7.416, 9.066], [5.805, 8.867, 9.294], [1.099, 6.68, 6.328], [3.424, 3.129, 9.806], [5.773, 3.611, 1.228], [6.985, 4.498, 9.248], [6.44, 4.053, 6.13], [9.566, 5.021, 0.873], [1.059, 3.402, 6.255], [0.691, 4.71, 9.132], [8.666, 10.271, 10.339], [8.285, 1.8, 1.59], [2.767, 1.147, 1.614], [3.795, 8.861, 0.901], [7.109, 7.066, 1.284], [4.589, 6.274, 3.479], [3.848, 9.119, 6.1]], "Zn": [[9.118, 5.76, 6.542], [1.478, 9.229, 3.195], [10.153, 9.149, 5.519], [0.186, 1.885, 10.532], [8.798, 1.991, 7.672], [1.123, 9.668, 10.456]]}}, "structure_relaxed_by_dft": {"cubic_cell_side_angstrom": 10.839, "positions_angstrom": {"Ga": [[10.832, 1.633, 3.073], [1.046, 6.956, 0.82], [3.958, 3.213, 4.401], [2.225, 0.565, 5.129], [2.923, 7.424, 8.77], [4.794, 10.83, 3.395], [2.066, 4.249, 1.733], [7.447, 9.973, 7.055], [3.377, 0.32, 8.603], [9.467, 4.119, 4.069], [7.359, 8.846, 4.067], [10.142, 7.254, 3.393]], "Hf": [[0.034, 0.023, 7.741], [7.29, 1.534, 4.59], [6.105, 7.073, 6.801]], "O": [[9.17, 8.821, 3.845], [6.292, 7.802, 2.994], [2.339, 7.798, 10.562], [7.351, 8.498, 5.844], [1.968, 3.383, 8.291], [8.628, 5.541, 8.551], [10.277, 9.201, 9.597], [1.667, 10.45, 8.798], [2.109, 1.578, 10.516], [3.388, 7.522, 2.388], [10.166, 1.12, 1.227], [8.88, 6.486, 2.135], [10.662, 4.665, 7.221], [4.697, 7.306, 8.522], [0.751, 7.912, 4.691], [5.508, 9.348, 7.226], [1.334, 0.368, 3.411], [4.516, 10.594, 1.616], [7.686, 5.527, 0.079], [4.071, 9.757, 9.77], [3.399, 4.558, 2.967], [4.657, 7.432, 5.299], [4.975, 4.803, 4.84], [4.41, 1.774, 8.824], [7.296, 7.767, 8.349], [2.093, 10.02, 1.208], [10.201, 7.353, 7.18], [5.535, 2.408, 5.319], [7.173, 10.324, 8.985], [3.374, 0.113, 6.701], [7.368, 3.179, 7.806], [9.31, 9.77, 7.192], [7.335, 5.866, 5.778], [5.183, 4.325, 10.194], [10.582, 6.369, 10.328], [9.17, 3.645, 2.262], [2.236, 4.598, 10.689], [5.856, 5.469, 2.041], [7.374, 2.966, 0.123], [8.973, 1.239, 3.5], [2.576, 2.391, 5.437], [9.624, 0.941, 9.305], [6.434, 10.521, 4.08], [4.012, 2.693, 0.944], [0.605, 5.42, 1.807], [3.849, 1.579, 3.367], [1.4, 2.587, 2.089], [10.713, 1.937, 7.163], [2.413, 8.16, 7.061], [8.211, 8.244, 10.773], [1.98, 5.104, 5.577], [5.546, 7.994, 0.29], [9.943, 5.798, 4.609], [3.382, 9.89, 4.293], [0.782, 10.506, 5.919], [6.572, 2.359, 2.642], [7.585, 0.021, 1.011], [0.363, 8.114, 2.032], [1.694, 6.192, 8.312], [10.276, 3.695, 10.326], [8.078, 3.388, 5.063], [7.723, 0.834, 6.376], [5.745, 5.172, 7.673], [0.031, 2.984, 4.476]], "Sn": [[9.219, 7.426, 9.05], [5.812, 8.861, 9.293], [1.097, 6.68, 6.319], [3.422, 3.142, 9.795], [5.763, 3.611, 1.226], [6.981, 4.504, 9.24], [6.434, 4.051, 6.129], [9.551, 5.022, 0.864], [1.062, 3.398, 6.249], [0.676, 4.71, 9.121], [8.67, 10.274, 10.358], [8.271, 1.796, 1.589], [2.767, 1.145, 1.607], [3.799, 8.855, 0.901], [7.104, 7.065, 1.286], [4.585, 6.274, 3.478], [3.848, 9.125, 6.094]], "Zn": [[9.104, 5.756, 6.538], [1.505, 9.204, 3.197], [10.144, 9.157, 5.517], [0.188, 1.876, 10.52], [8.809, 2.009, 7.663], [1.121, 9.663, 10.464]]}}, "run_times": ["r²SCAN response to a field in our DFT code, 4 runs (97 to 102 atoms): 29 to 41 s each on one H100."]}